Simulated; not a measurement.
{"formula": "MgSeO4", "space_group": "Cmcm", "property": "point defect", "of": {"defect": "interstitial Li"}, "method": {"name": "HSE06 supercell at one k-point, with the atoms held where r²SCAN left them after a search in PBEsol, and corrected for its size", "program": "VASP 6.6.1, with our DFT code for the band gap and the permittivities, and pydefect 0.10.1 for the correction", "known_error": "This sort of defect wasn't checked systematically, but donors' levels deeper than 0.1 eV were 0.3 eV from measured ones on average, and anion vacancies' 0.5 eV."}, "notes": ["Charges from +1 to −1 were calculated, in a supercell of 96 atoms whose images lie 10.9 Å apart. There, at one mean-value k-point, away from Γ, VASP relaxed eight defect structures with PBEsol, and then, with r²SCAN, the best at each charge that the defect held. A relaxation stops, often at its first step in the second functional, once it is predicted to gain under 4 meV more in the first or 8 meV in the second, and that gain is counted. One that runs out of steps may have up to 50 meV left. The size correction (after Kumagai and Oba) uses a static permittivity of 5.5 to 9.4 by axis.", "A charge more negative than 0 would be unusual for this defect, and isn't counted.", "Only its likeliest places were calculated, so a lower one may have been missed. Only the nearest neighbours are listed, so longer bonds may be left out.", "The remaining notes are on the crystal's structure and ground state.", "The gap in r²SCAN is typically 20 to 30% too narrow, by our tests."], "caution": "Some of these results are doubtful; see the notes after them.", "values": {"host_band_gap_eV": 5.34, "stable_charges": [1], "further_charges_may_be_stable": true, "transition_levels": []}, "structure": {"cell": {"a": 5.441, "b": 8.197, "c": 6.504}, "sites": [["Mg", "4a", 0, 0, 0], ["Se", "4c", 0, 0.3517, 0.25], ["O", "8f", 0, 0.2444, 0.0406], ["O", "8g", 0.2472, 0.4717, 0.25]], "relaxed_in": "r²SCAN", "starting_structure": "a calculated one from the Materials Project"}, "ground_state": {"method": "r²SCAN", "program": "our DFT code", "energy_above_hull_meV_per_atom": 0, "magnetic_order": "none"}, "notes_on_the_results": {"notes": ["VASP then ran HSE06 on three of the defect's structures and on the perfect cell, with the atoms held. Those are the states that were stable in r²SCAN or might become so, and the hybrid hasn't tested any other charge. The valence-band top is the perfect cell's highest level, moved by r²SCAN's step from its k-point to the true top, and the gap of 5.3 eV is HSE06's by our DFT code.", "The study in r²SCAN has these doubts. At a charge of −1, but for the move of the conduction-band bottom to HSE06's, electrons are bound hardly more deeply than in the perfect crystal, if at all, and may lie on the host. So that charge isn't counted. Whether a charge more negative than +1 is stable isn't known, since that turns on an energy that this method can't give. The hybrid ran only on its structures, so a level beside a charge of −1 isn't settled here either.", "As the Fermi level rises through the gap, the defect's charge seems to go from +1 to −1. (+1/−1) isn't settled, and came out 4.11 eV above the valence-band top and 1.23 eV below the conduction-band bottom. It takes more than one electron at once (negative U), and there the charge 0 lies 0.32 eV higher.", "Counting from the valence-band top, the study from r²SCAN's energies, in the same gap, has (+1/−1) at 4.00 eV. Not all of that study's levels are settled.", "At a charge of +1, it has 4 O at 1.96 to 2.10 Å. At a charge of −1, it has 4 O at 1.89 to 2.05 Å, and one O atom has moved 1.2 Å off its site.", "At a charge of −1, HSE06 leaves a force of 1.0 eV/Å, net of any in the perfect cell, on an atom, so that state might gain up to some tenths of an eV by relaxing.", "At a charge of −1 the defect has more electrons than its kind usually holds. The extra electrons may be trapped on the host's atoms beside it, and no run shows whether they would be lower if trapped far away.", "HSE06 often makes so wide a gap too narrow, by a few tenths of an eV or, in the widest, by over 2 eV, so levels may lie further from one edge or both than is given, and one just inside the true gap may be missed."]}, "run_times": {"this_property": ["Our DFT code, r²SCAN single point (12 atoms, 60 k-points): 7 s on 4 vCPUs (AMD EPYC).", "Our DFT code, HSE06 single point with band energies (12 atoms, 45 k-points, bands at 2 k-points): 25 s on 16 vCPUs (AMD EPYC).", "Our DFT code, r²SCAN single point with band energies (12 atoms, 180 k-points, bands at 4 k-points): 11 s on 4 vCPUs (AMD EPYC).", "Our DFT code, r²SCAN DFPT Γ-point phonons, permittivity and Born charges with their ground state (12 atoms, 60 k-points, further k-points of its own for the field's response): 22 s on 16 vCPUs (AMD EPYC).", "pydefect, finite-size charge corrections, 10 runs: 1 to 3 s each on 4 vCPUs (AMD EPYC), summing to 24 s.", "Its runs, timed or not, include those on the perfect crystal, and the semilocal search for the defect's structures."]}}